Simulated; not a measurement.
{"material": "amorphous Zr₈₁Ba₁₉ oxide", "family": "optical oxide films and glasses", "design": {"base": "Zr", "second": "Ba", "second_percent": 19, "third": null, "third_percent": 0, "fourth": null, "fourth_percent": 0}, "nominal_atomic_percent": {"Ba": 6.76, "O": 64.41, "Zr": 28.83}, "method": "One cell of this glass, which learned potentials quenched from the melt and DFT then relaxed. One cell's values scatter about the glass's. Springs kept the hot anions from pairing. So fast a quench leaves more disorder than a real glass has, and the composition may really crystallise or unmix. VASP then calculated the cells in r²SCAN+rVV10 at one k-point, without spin. A learned potential proposes how the ions follow a strain or a field, and directions in which it slides are pinned. That can leave one cell's modulus a fifth too high. The moduli are Voigt's averages, an upper bound. Neighbours are counted within 1.32 times the cation's usual distance to its three nearest anions, and their means are over the cations. The mean bond length averages each kind of bond's median. The formation energy is from the elements' crystals and molecules, with no correction. The electrons' responses are plain r²SCAN's. The spectrum is of independent electrons on a finer mesh, with the empty bands raised by HSE06's shift. Tauc's line is fitted where α is 30,000 to 200,000 per cm, and no gap is given where it ends well below the cells' lowest transitions. The index is at 633 nm, from ε∞ in a finite field, with that spectrum's dispersion.", "check_against_measurements": {"summary": "Against measurements on dense films and bulk glasses of oxides and oxynitrides, this method's mean error, and its root-mean-square error in a change, were: density 1% low and 5% (45 cases); Young's modulus 18% low and 21% (29 cases); index 1% high and 3% (34 cases); dielectric constant κ 3% low and 37% (76 cases); Tauc gap 13% low and 23% (31 cases, and 1 with no value). Over amorphous materials of all sorts, they were 1% high and 2% for 50 bond lengths, and 1% high and 13% for 53 coordination numbers. No formation energy or thermal conductivity was compared.", "properties": {"density": {"bar": "met", "least_change_taken_as_resolved": "12%"}, "Young's modulus": {"bar": "missed, with an error in a change of 21% (23% among films), against a bar of 11% and 64% for predicting no change", "least_change_taken_as_resolved": "26%"}, "refractive index": {"bar": "missed, with an error in a change of 4.1% among films, against a bar of 3.5% and 19% for predicting no change", "least_change_taken_as_resolved": "7%"}, "dielectric constant κ": {"bar": "missed, with an error in a change of 37% (45% among films), against a bar of 15% and 90% for predicting no change", "least_change_taken_as_resolved": "57%"}, "Tauc gap": {"bar": "missed, with an error in a change of 23%, against a bar of 9% and 39% for predicting no change", "least_change_taken_as_resolved": "26%"}, "mean bond length": {"bar": "missed, with an error in a change of 2.7% among films, against a bar of 2% and 22% for predicting no change", "least_change_taken_as_resolved": "4%"}, "mean coordination number": {"bar": "missed, with an error in a change of 13% (15% among films), against a bar of 10% and 69% for predicting no change", "least_change_taken_as_resolved": "17%"}}}, "known_limit": "In the comparison with measurements, five of nine films with much La or Zr had a calculated κ of 1.6 to 1.8 times the measured one, though two of LaLuO₃ had a third too little. So a rise in κ that comes from adding either may not be real.", "atoms_in_the_cell": {"Ba": 7, "O": 65, "Zr": 29}, "density_g_per_cm3": 5.311, "youngs_modulus_gpa": 97.587, "mean_coordination": 6.5, "mean_bond_length_angstrom": 2.273, "formation_energy_ev_per_atom": -3.602, "bulk_modulus_gpa": 84.647, "shear_modulus_gpa": 37.308, "failures": [], "structure_from_the_learned_potential": {"cubic_cell_side_angstrom": 11.384, "positions_angstrom": {"Ba": [[4.393, 4.541, 2.594], [10.991, 3.902, 10.479], [4.261, 0.752, 6.376], [5.055, 9.998, 9.408], [3.262, 7.062, 5.539], [0.092, 3.896, 4.618], [5.229, 8.073, 1.565]], "O": [[10.207, 10.345, 2.101], [7.778, 10.05, 9.194], [1.505, 7.887, 8.976], [7.287, 1.539, 2.248], [7.415, 5.508, 6.268], [8.198, 7.764, 8.143], [2.874, 0.81, 10.946], [9.118, 0.598, 0.508], [8.086, 1.587, 9.651], [4.662, 6.387, 10.608], [0.588, 1.691, 0.212], [8.865, 3.647, 0.759], [2.067, 5.675, 3.767], [2.432, 8.631, 2.634], [0.539, 8.065, 0.655], [6.343, 10.445, 2.441], [4.106, 2.354, 1.384], [8.26, 4.019, 3.658], [0.769, 2.379, 2.632], [7.976, 8.207, 5.45], [1.928, 10.91, 8.14], [5.302, 5.241, 4.851], [11.165, 7.989, 3.458], [8.827, 0.287, 7.31], [8.225, 8.974, 2.861], [4.645, 5.384, 7.881], [9.562, 3.935, 8.225], [3.089, 1.09, 3.532], [9.059, 6.51, 3.775], [9.626, 1.231, 3.388], [4.902, 1.053, 8.859], [10.885, 5.543, 2.051], [7.917, 11.263, 4.512], [9.532, 9.24, 11.075], [4.69, 10.597, 4.247], [2.418, 9.742, 5.567], [6.333, 10.009, 6.563], [10.7, 1.149, 9.255], [3.251, 8.663, 11.016], [10.401, 6.761, 9.314], [6.154, 3.449, 11.034], [0.401, 0.245, 5.644], [6.832, 2.433, 6.236], [10.0, 9.682, 5.938], [10.122, 6.167, 6.554], [5.933, 0.81, 0.239], [0.579, 7.933, 6.372], [6.451, 8.604, 10.958], [7.511, 5.957, 9.799], [3.924, 3.75, 9.813], [1.582, 5.133, 6.756], [0.746, 10.379, 10.765], [9.376, 2.332, 5.806], [1.673, 2.518, 8.677], [3.636, 10.827, 1.675], [5.604, 7.854, 4.22], [3.873, 3.21, 6.589], [10.545, 9.81, 8.567], [1.197, 11.151, 2.194], [2.469, 5.987, 0.95], [6.937, 3.962, 8.247], [1.64, 5.374, 9.373], [5.614, 2.135, 3.962], [8.792, 6.961, 0.756], [6.768, 5.882, 2.447]], "Zr": [[1.259, 0.776, 9.598], [0.785, 9.994, 6.799], [2.74, 6.706, 10.529], [8.294, 11.031, 2.409], [2.774, 4.03, 8.088], [1.163, 6.687, 2.378], [0.457, 6.443, 7.808], [7.048, 6.4, 4.431], [2.707, 10.475, 3.718], [8.059, 7.933, 10.279], [6.495, 9.624, 4.529], [8.197, 9.581, 7.238], [8.344, 2.379, 7.71], [2.048, 9.693, 0.812], [2.321, 1.488, 1.603], [9.835, 0.401, 5.437], [11.276, 8.609, 10.03], [5.701, 4.936, 9.702], [7.589, 2.128, 0.21], [5.654, 4.172, 6.504], [9.846, 8.346, 1.855], [5.186, 0.78, 2.476], [8.501, 5.668, 7.951], [4.573, 1.93, 10.539], [10.905, 0.939, 1.784], [8.757, 5.253, 2.01], [9.33, 11.231, 9.831], [10.046, 7.706, 5.173], [7.645, 2.291, 4.245]]}}, "structure_relaxed_by_dft": {"cubic_cell_side_angstrom": 11.326, "positions_angstrom": {"Ba": [[4.376, 4.566, 2.591], [10.909, 4.116, 10.624], [3.799, 0.731, 6.565], [5.102, 9.922, 9.304], [3.292, 6.959, 5.609], [11.283, 3.997, 4.586], [5.191, 8.121, 1.584]], "O": [[10.138, 10.256, 2.103], [7.787, 9.978, 9.154], [1.521, 7.856, 8.836], [7.226, 1.467, 2.254], [7.394, 5.496, 6.198], [8.184, 7.699, 8.071], [2.778, 0.683, 11.007], [9.034, 0.523, 0.485], [8.043, 1.516, 9.588], [4.661, 6.421, 10.399], [0.526, 1.78, 0.149], [8.81, 3.56, 0.804], [2.065, 5.711, 3.749], [2.347, 8.711, 2.623], [0.622, 8.063, 0.586], [6.207, 10.401, 2.587], [4.049, 2.381, 1.409], [8.43, 3.919, 3.647], [0.61, 2.494, 2.562], [7.927, 8.239, 5.387], [1.846, 10.827, 8.102], [5.28, 5.266, 4.834], [11.097, 7.98, 3.452], [8.851, 0.237, 7.204], [8.116, 8.815, 2.628], [4.667, 5.281, 7.785], [9.624, 3.935, 8.234], [2.955, 1.215, 3.578], [9.004, 6.442, 3.779], [9.555, 1.164, 3.362], [4.808, 1.045, 8.867], [10.818, 5.693, 1.947], [7.937, 11.091, 4.531], [9.517, 9.127, 11.013], [4.543, 10.751, 4.381], [2.511, 9.548, 5.614], [6.246, 9.959, 6.68], [10.612, 1.176, 9.073], [3.243, 8.721, 10.938], [10.37, 6.705, 9.303], [6.104, 3.387, 10.975], [0.594, 11.303, 5.286], [7.005, 2.398, 6.191], [10.035, 9.596, 5.917], [10.075, 6.076, 6.505], [5.851, 0.762, 0.264], [0.593, 7.776, 6.298], [6.44, 8.569, 10.925], [7.469, 5.899, 9.734], [3.876, 3.74, 9.821], [1.568, 5.024, 6.717], [0.604, 10.404, 10.711], [9.565, 2.247, 5.787], [1.884, 2.348, 8.472], [3.58, 10.828, 1.831], [5.497, 7.906, 4.25], [3.902, 3.182, 6.495], [10.476, 9.702, 8.489], [1.122, 11.2, 2.159], [2.568, 6.051, 0.972], [6.969, 3.909, 8.177], [1.661, 5.346, 9.329], [5.635, 2.306, 3.963], [8.731, 6.85, 0.675], [6.739, 5.837, 2.467]], "Zr": [[1.199, 0.81, 9.55], [0.822, 9.79, 6.738], [2.754, 6.745, 10.461], [8.198, 10.865, 2.408], [2.834, 4.012, 8.025], [1.221, 6.779, 2.37], [0.443, 6.323, 7.766], [6.977, 6.468, 4.429], [2.505, 10.512, 3.804], [8.026, 7.86, 10.213], [6.27, 9.705, 4.661], [8.198, 9.532, 7.185], [8.482, 2.317, 7.696], [2.068, 9.82, 0.765], [2.216, 1.611, 1.681], [9.906, 0.325, 5.325], [11.258, 8.545, 9.957], [5.682, 4.864, 9.613], [7.513, 2.054, 0.202], [5.712, 4.052, 6.38], [9.817, 8.248, 1.756], [5.083, 0.839, 2.593], [8.463, 5.599, 7.9], [4.474, 1.888, 10.556], [10.759, 0.955, 1.7], [8.696, 5.219, 2.016], [9.329, 11.127, 9.781], [9.994, 7.637, 5.13], [7.696, 2.238, 4.206]]}}, "run_times": ["melt and quench on the learned potential PET-MAD-S 1.6 (with VASP's single points, to correct its pressure), 6 runs (99 to 101 atoms): 7,111 to 7,963 s each on 4 vCPUs (AMD EPYC).", "r²SCAN+rVV10 relaxation in VASP, 6 runs (99 to 101 atoms): 532 to 813 s each on 16 vCPUs (AMD EPYC, Intel Xeon).", "r²SCAN response to a field in VASP, 4 runs (99 to 101 atoms): 1,458 to 3,001 s each on 16 vCPUs (AMD EPYC, Intel Xeon).", "r²SCAN+rVV10 force constants in VASP, 4 runs (99 to 101 atoms): 528 to 794 s each on 16 vCPUs (AMD EPYC, Intel Xeon).", "r²SCAN+rVV10 elastic constants in VASP, 5 runs (99 to 101 atoms): 745 to 1,268 s each on 16 vCPUs (AMD EPYC, Intel Xeon).", "HSE06 levels in VASP, 4 runs (99 to 101 atoms): 274 to 446 s each on 16 vCPUs (AMD EPYC).", "r²SCAN optical spectrum in VASP, 4 runs (99 to 101 atoms): 796 to 1,240 s each on 16 vCPUs (AMD EPYC, Intel Xeon).", "r²SCAN+rVV10 elastic constants in VASP, with no result: 1,467 s on 16 vCPUs (AMD EPYC)."]}